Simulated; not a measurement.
{"formula": "CaNb2O6", "space_group": "Pbcn", "property": "elastic stiffness", "method": {"name": "r²SCAN, from the stresses under strains of about 1% with the atoms relaxed, at 0 K", "program": "dft", "known_error": "In our tests of r²SCAN on semiconductors and insulators without moments, the bulk modulus was typically 6% from the measured one (167 crystals), and the shear modulus 4%, mostly too high (57)."}, "notes": ["The constants are the independent ones, in Voigt's notation, with x along a and y in the plane of a and b.", "The first three moduli are a polycrystal's, as Hill's means of Reuss's and Voigt's bounds, and they give the sound speeds and the Debye temperature. The hydrostatic bulk modulus is a single crystal's, in the limit of zero pressure. The minimum conductivity is Cahill's estimate of what vibrations alone would carry in the same solid fully disordered, at high temperature, and isn't the crystal's.", "An elastically stable crystal can still have unstable vibrations.", "The remaining notes are on the crystal's structure and ground state.", "In a wide-gap oxide of Ti, V, Nb, Ta, Mo or W, the gap in r²SCAN is typically 0 to 15% below the measured edge of absorption, by our tests."], "values": {"bulk_modulus_GPa": 108, "shear_modulus_GPa": 54.8, "young_modulus_GPa": 141, "poisson_ratio": 0.28, "elastically_stable": true, "elastic_constants_GPa": {"C11": 207, "C12": 64.7, "C13": 111, "C22": 119, "C23": 64.0, "C33": 235, "C44": 55.3, "C55": 73.0, "C66": 46.3}, "density_g_per_cm3": 4.72, "hydrostatic_bulk_modulus_GPa": 99.8, "bulk_modulus_bounds_GPa": [99.8, 116], "shear_modulus_bounds_GPa": [53.2, 56.4], "universal_anisotropy_index": 0.45, "bulk_over_shear_modulus": 1.97, "young_moduli_along_x_y_z_GPa": [143, 94.0, 167], "linear_compressibilities_along_x_y_z_per_TPa": [1.96, 6.49, 1.56], "longitudinal_sound_speed_km_per_s": 6.19, "transverse_sound_speed_km_per_s": 3.41, "mean_sound_speed_km_per_s": 3.8, "debye_temperature_K": 486, "minimum_lattice_thermal_conductivity_W_per_m_K": 1.3}, "measured": ["Measured: density 4.72 g/cm³.", "Measured: density 4.76 g/cm³ (from XRD lattice parameters)."], "structure": {"cell": {"a": 15.001, "b": 5.784, "c": 5.218}, "sites": [["Ca", "4c", 0, 0.2221, 0.25], ["Nb", "8d", 0.1651, 0.3138, 0.7009], ["O", "8d", 0.0884, 0.0986, 0.5954], ["O", "8d", 0.0997, 0.4304, 0.9916], ["O", "8d", 0.243, 0.3599, 0.3766]], "relaxed_in": "r²SCAN", "starting_structure": "a measured one from the Crystallography Open Database"}, "ground_state": {"method": "r²SCAN", "program": "dft", "energy_above_hull_meV_per_atom": 0, "magnetic_order": "none"}, "run_times": {"this_property": ["r²SCAN relaxation in a fixed cell for the elastic constants, 7 runs (36 atoms, 50 k-points): from 27 s (3 steps) to 3.1 min (8 steps) on 16 vCPUs, summing to 10 min."]}}